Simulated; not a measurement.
{"formula": "ThCu2Si2", "space_group": "I4/mmm", "property": "electric field gradients and quadrupole couplings", "method": {"name": "r²SCAN", "program": "dft", "known_error": "In our tests on 74 crystals, 83 quadrupole couplings of various elements lay typically 10% from the measured ones, and within 25% four times in five, though small ones can be far off."}, "notes": ["The gradients are for atoms at rest. Vzz is the tensor's principal value of largest size. A coupling is the size of eQVzz/h, for the isotope's tabulated quadrupole moment Q (Stone, IAEA, INDC(NDS)-0833, 2021).", "Spin–orbit coupling is left out, which can move the gradients at and beside Th. In our tests it moved some heavy elements' by next to nothing, and Bi's in Bi₂Se₃ by over half.", "We haven't compared a gradient at Th with measurement, so the known error doesn't cover it."], "caution": "Some of these results are doubtful; see the notes after them.", "structure": {"cell": {"a": 4.118, "c": 9.747}, "sites": [["Th", "2a", 0, 0, 0], ["Cu", "4d", 0, 0.5, 0.25], ["Si", "4e", 0, 0, 0.3773]], "relaxed_in": "r²SCAN", "starting_structure": "a calculated one from the Materials Project"}, "values": {"sites": {"Th": {"Vzz_1e21_V_per_m2": 6.42, "asymmetry": 0.0, "isotope": "229Th", "quadrupole_coupling_size_MHz": 483, "highest_NQR_line_MHz": 145}, "Cu": {"Vzz_1e21_V_per_m2": -1.77, "asymmetry": 0.0, "Vzz_axis": "along c", "isotope": "63Cu", "quadrupole_coupling_size_MHz": 9.39, "highest_NQR_line_MHz": 4.7}, "Si": {"Vzz_1e21_V_per_m2": 2.81, "asymmetry": 0.0}}}, "ground_state": {"method": "r²SCAN", "program": "dft", "energy_above_hull_meV_per_atom": 0, "magnetic_order": "none"}, "notes_on_the_results": {"notes": ["By Löwdin's projections, Cu's d orbitals hold 9.67 electrons, and dxy + dx²−y² − (dxz + dyz)/2 − dz² is +0.02, with z along the axis of Vzz. These counts move charge from anions to cations, so they compare only between sites with like neighbours, and to about 0.03 electron. A positive imbalance makes Vzz more positive, but uneven p orbitals, which aren't counted, often outweigh it.", "At Th and Si, a coarser mesh of k-points may change the gradient by up to a quarter, or by 0.04 × 10²¹ V/m² where it is small.", "The remaining notes are on the crystal's structure and ground state.", "Learned potentials relaxed some other structures of this formula and put them higher, and DFT didn't calculate them, so one may still be lower."]}, "run_times": {"this_property": ["r²SCAN single point with electric field gradients, 2 runs (5 atoms): 16 s (2,304 k-points) and 26 s (4,800 k-points) on 4 vCPUs (AMD EPYC).", "r²SCAN single point (5 atoms, 1,125 k-points): 10 s on 4 vCPUs (AMD EPYC).", "Together these used 3.5 vCPU-minutes."]}}